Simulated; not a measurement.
{"formula": "MnPdSi", "space_group": "Pnma", "property": "magnetic moments under pressure", "method": {"name": "r²SCAN, from cells of slightly less and more volume with the shape and atoms relaxed, at 0 K", "program": "dft", "known_error": "In our tests of r²SCAN on three strongly magnetic metals, the net moment's fall with pressure was within 12% of the measured one in two of them, but three times too small in YFe₂, and in 29 crystals whose d ln m/d ln V was 1 or more, another meta-GGA found no magnetic order in half, and typically differed by a factor of two in the rest."}, "notes": ["r²SCAN can give V, Cr or Mn moments that are too large, or that the real metal lacks, and may then make it far too soft. In one test, on ten metals in which a third or more of the atoms were of those elements and had at least 1 μB, three bulk moduli were 24 to 43% below the measured ones, and the rest within 18%.", "The remaining notes are on the crystal's structure and ground state.", "r²SCAN can give a metal moments that are too large, or that the real one lacks, and can choose the wrong order.", "r²SCAN's large moments on Mn made several metals' volumes over 5% too large in our tests."], "values": {"log_moment_slope_with_log_volume": 0.86, "hydrostatic_bulk_modulus_GPa": 135}, "structure": {"cell": {"a": 6.228, "b": 3.709, "c": 7.344}, "sites": [["Mn", "4c", 0.0311, 0.25, 0.169], ["Pd", "4c", 0.1493, 0.25, 0.5651], ["Si", "4c", 0.2542, 0.25, 0.8727]], "relaxed_in": "r²SCAN", "starting_structure": "a calculated one from the Alexandria database"}, "ground_state": {"method": "r²SCAN", "program": "dft", "energy_above_hull_meV_per_atom": 10, "magnetic_order": "ferromagnetic"}, "notes_on_the_results": {"notes": ["With 2% less and more volume (steps of 0.02 in ln V), and the shape and atoms relaxed, in the same magnetic order, the pressure changes by +2.88 and −2.50 GPa, which is a bulk modulus of 135 GPa. Each 1% of volume changes a by 0.34%, b by 0.44% and c by 0.23%.", "The integral of the spin density's size, which is 1.37 μB per atom, changes by −1.69% when squeezed and by +1.76% when stretched, so d ln m/d ln V is 0.86. The net moment changes by −0.044 and +0.057 μB per formula unit."]}, "run_times": {"this_property": ["r²SCAN relaxation in a fixed cell, 8 runs (12 atoms, 500 k-points, spin-polarised): from 32 s (2 steps) to 81 s (4 steps) on 16 vCPUs (Intel Xeon), summing to 7.0 min."]}}